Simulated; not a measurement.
{"formula": "TaRhPt", "space_group": "Imm2", "property": "Bader charges", "method": {"name": "r²SCAN, with Bader's analysis of the density", "program": "our DFT code", "known_error": "In our tests on over 100 crystals, our DFT code's and VASP's mean charges of an element differed by 0.01 e in the median, and by about 0.3 e at most, in perchlorates, where our DFT code's match a calculation with all the electrons."}, "notes": ["A Bader charge is not an oxidation state: in a salt it's usually smaller, and in an alloy it also counts how the atoms share the space.", "Our own script averages the atoms' charges, and gives any maximum of the density on a bond between two like atoms of a non-metal or metalloid to those atoms.", "Electrons between the atoms, as in an electride, count as an atom's unless the density has a maximum there.", "The values leave out spin–orbit coupling."], "values": {"mean_charges_e": {"Ta": 1.5, "Rh": -0.58, "Pt": -0.91}, "mean_basin_volumes_Å3": {"Ta": 12.5, "Rh": 15.8, "Pt": 18.0}}, "structure": {"cell": {"a": 2.859, "b": 3.782, "c": 8.569}, "sites": [["Ta", "2a", 0, 0, 0], ["Rh", "2a", 0, 0, 0.3431], ["Pt", "2a", 0, 0, 0.6696]], "relaxed_in": "r²SCAN", "starting_structure": "a calculated one from the Alexandria database"}, "ground_state": {"method": "r²SCAN", "program": "our DFT code", "energy_above_hull_meV_per_atom": 69, "magnetic_order": "none"}, "run_times": {"this_property": ["Our DFT code, r²SCAN single point with Bader charges (3 atoms, 4,608 k-points): 25 s on 4 vCPUs (AMD EPYC)."]}}